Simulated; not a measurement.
{"formula": "Sr3Si0.625Ge0.375O", "space_group": "Pnma", "property": "random alloy", "of": {"alloy": "Sr3Si1-xGexO", "x": 0.375}, "method": {"name": "r²SCAN+rVV10 on a special quasirandom cell of 120 atoms, at 0 K and without the entropy of mixing; the gap is HSE06's without spin–orbit coupling, self-consistent on one k-point, plus what a dense mesh adds in the end members, and with degenerate band edges averaged", "program": "The DFT code, and icet 4.0 for the arrangement", "known_error": "In our tests on 27 semiconductors to which it gave under 1 eV, HSE06 missed the measured gap by 0.2 eV on average; in 15 alloys, mostly of tetrahedral semiconductors, its bowing was 0.2 eV off on average."}, "values": {"band_gap_eV": 0.7, "band_gap_with_spin_orbit_eV": 0.68, "gap_type": "direct", "valence_top_at": "Γ", "conduction_bottom_at": "Γ", "bowing_at_this_x_eV": 0.06, "end_members_gaps_in_this_structure_eV": {"Sr3SiO": 0.7, "Sr3GeO": 0.73}, "mixing_energy_meV_per_atom": 0.0, "interaction_parameter_eV_per_shared_site": 0.0, "formation_energy_eV_per_atom": -1.57, "density_g_per_cm3": 4.24, "volume_Å3_per_atom": 25.37, "volume_above_vegards_law_percent": 0.0}, "structure": {"cell": {"a": 7.102, "b": 10.053, "c": 7.107}, "sites": [["Sr", "4c", 0.0066, 0.25, 0.0561], ["Sr", "8d", 0.2242, 0.029, 0.724], [{"Si": 0.625, "Ge": 0.375}, "4c", 0.4818, 0.25, -0.0043], ["O", "4a", 0, 0, 0]], "relaxed_in": "r²SCAN+rVV10", "starting_structure": "one between the relaxed Sr3SiO and Sr3GeO, both begun in the structure of Sr3SiO, which is a measured one from the Crystallography Open Database"}, "ground_state": {"method": "r²SCAN+rVV10", "program": "dft", "energy_above_hull_meV_per_atom": 0}, "notes_on_the_results": {"notes": ["The gap with spin–orbit coupling is HSE06's, less the 0.02 eV that the coupling takes from r²SCAN+rVV10's gap in this cell.", "The structure is the supercell's average, in Sr3SiO's symmetry, and the atoms lie up to 0.01 Å from its sites. A learned potential took the relaxation's first steps, and DFT finished it.", "The formation energy is relative to fcc Sr (ferromagnetic in r²SCAN+rVV10, unlike the real metal; the moments lower that metal by about 8 meV per Sr atom), diamond Ge, diamond Si and O₂ molecules."]}, "run_times": {"this_property": ["r²SCAN+rVV10 single point (20 atoms, 24 k-points, spin-polarised): 26 s on 4 vCPUs (AMD EPYC).", "r²SCAN+rVV10 single point (20 atoms, 72 k-points): 9 s on 16 vCPUs (AMD EPYC).", "r²SCAN+rVV10 relaxation (20 atoms, 36 k-points, 5 steps): 12 s on 16 vCPUs (AMD EPYC).", "r²SCAN+rVV10 single point with band energies, 2 runs (20 atoms, 54 k-points): 6 s (bands at 5 k-points) and 16 s (bands at 74 k-points) on 16 vCPUs (AMD EPYC).", "The learned potential PET-MAD, first guess at the structure, which DFT may not use (20 atoms): 14 s on 4 vCPUs (AMD EPYC).", "r²SCAN+rVV10 single point, 3 runs (20 atoms): from 33 s (48 k-points) to 52 s (24 k-points, spin-polarised) on 4 vCPUs (Intel Xeon), summing to 2.0 min.", "r²SCAN+rVV10 single point (20 atoms, 72 k-points): 11 s on 16 vCPUs (Intel Xeon).", "r²SCAN+rVV10 relaxation, 2 runs: 16 s (20 atoms, 36 k-points, 5 steps) and 3.3 min (120 atoms, 2×2×2 k-mesh, 4 steps) on 16 vCPUs (Intel Xeon).", "r²SCAN+rVV10 single point with band energies, 3 runs: from 6 s (20 atoms, 54 k-points, bands at 5 k-points) to 57 s (120 atoms, 1 k-point, bands at 1 k-point) on 16 vCPUs, summing to 88 s.", "r²SCAN+rVV10 single point with band energies, 2 runs (20 atoms, 6 k-points, bands at 1 k-point): 12 to 16 s each on 4 vCPUs (Intel Xeon).", "The learned potential PET-MAD, relaxations of the shaken end members, with the choice of their supercell (120 atoms): 42 s on 4 vCPUs (Intel Xeon).", "HSE06 single point with band energies, 2 runs (20 atoms, 32 k-points, bands at 1 k-point): 41 to 52 s each on 32 vCPUs (Intel Xeon).", "HSE06 single point with band energies, 2 runs (20 atoms, 6 k-points, bands at 1 k-point): 42 to 66 s each on 16 vCPUs (Intel Xeon).", "icet and the learned potential PET-MAD, search for a special quasirandom structure, and its relaxation to start DFT from (120 atoms): 50 s on 4 vCPUs (AMD EPYC).", "r²SCAN+rVV10+SOC single point with band energies, 3 runs (bands at 1 k-point): from 12 s (20 atoms, 6 k-points) to 5.2 min (120 atoms, 1 k-point) on 16 vCPUs (Intel Xeon), summing to 5.7 min.", "HSE06 single point with unfolded bands (120 atoms, 1 k-point, bands at 1 k-point): 44 min on 32 vCPUs (Intel Xeon).", "Together these used 28 vCPU-hours.", "Its runs, timed or not, include those on its pure end members."]}}